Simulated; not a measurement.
{"material": "amorphous HfAl₂O₅", "defect": "Al in place of Hf", "method": "These results are calculated by density functional theory, in the hybrid HSE06 unless a key names another functional. The film is modelled by 6 periodic cells, with no surface, which were chosen from 8 for a low energy and a wide gap. First the learned potential PET-MAD-S 1.6 quenched them from the melt at about 70 K/ps, with springs to keep hot anions from pairing. r²SCAN then aged each by keeping whichever of over 100 local disturbances lowered it, and r²SCAN+rVV10 relaxed it to zero stress. Plain r²SCAN then relaxed its atoms once more. Each site is a random Hf atom of a cell. The film only relaxes about the defect, and isn't melted or annealed with it, so an impurity that was there during growth may be bonded otherwise. Our plane-wave PAW DFT code relaxed each charge at fixed volume and spin, first in r²SCAN (500 eV) from distorted starts and from the neighbouring charges' structures, and then in HSE06 (450 eV) from the best of those, at the k-point (¼, ¼, ¼), with Γ too for the band edges. Spin–orbit coupling and zero-point motion are left out. Charged cells have Kumagai and Oba's correction, and vertical levels that of Gake et al., both in our own code, with the film's dielectric constants from perturbation theory in r²SCAN, at Γ in one to three of its cells.", "known_error": "In our tests, mostly on vacancies, H and main-group guests in oxides and nitrides, a site's thermodynamic level in HSE06 moved by 0.05 eV in VASP at the same structures (root mean square), by 0.2 in a cell four times as large, and by 0.2 with 60% more starts, which moved a mean of six sites by 0.1. Most hardly moved, and a few by 1 eV or more. Those starts moved HSE06's vertical levels by 0.4 eV, and formation energies in both HSE06 and r²SCAN by 0.2, apart from two sites in Si₃N₄. Where we compared them, HSE06's gaps of such cells lay from about 1.5 eV under measured ones (SiO₂ and AlN) to about 1 over (Nb₂O₅), so whether a level near an edge is in a real film's gap isn't settled.", "check_against_measurements": "In HSE06, eleven vertical levels in amorphous oxides were 0.9 eV from measured absorption, photoemission and detrapping energies (root mean square), which misses our bar of 0.6, though an absorption also has the attraction that these leave out. The error in a change was 1.2 eV, against 2.1 for predicting none. HSE06's thermodynamic levels in two silicate glasses failed against redox potentials in melts: under 80% of pairs were in order, and changes were worse than predicting none. A melt compensates each charge and these cells don't, and the errors follow the defect's charge, by about 1 eV for each unit.", "definitions": "A level is the Fermi level at which two relaxed charges are equal in energy, whatever barrier lies between them. A vertical level keeps the atoms of its first charge, and has no attraction between electron and hole. Each method's edges are its own highest filled and lowest empty levels of the same cell with nothing added. They can be tail states, and they and the film's own traps can lie on the miscoordinated atoms that a fast quench leaves. U is the level at which a charge gains an electron less that at which it loses one. It is given only at sites where every carrier is on or beside the defect, and the spin on the Al changes in both steps with no bond between anions made or broken, so its mean needn't be the difference of the mean levels. A carrier counts as spread if under about half of it lies in a sphere of 15 atoms' volume. So small a cell can't hold a shallow, hydrogen-like state. A state with no unpaired electron is spin-restricted. Each method has its own state of each charge, which is the lowest that it found, except that one with a spread carrier has to be 0.7 eV lower to count, and one with a carrier trapped elsewhere 0.5 eV. Charges that weren't tried can be lower, as the film itself can trap further carriers. A bond is any contact within 0.45 Å of the covalent radii's sum that no third atom bridges at over 80°. Formation energies have the Fermi level at the method's own valence edge, and exchange atoms with fcc Al and hcp Hf. They leave out what the glass itself gained, where undoing the defect shows a gain. If the Al held all the change, its formal valence would be the charge plus 4.", "charges_tried": ["0", "−1"], "sites": 6, "levels": [{"charges": "0/−1", "above_valence_edge_in_hse06_ev": {"mean": 1.25, "standard_deviation": 0.15, "sites": 6}, "below_conduction_edge_in_hse06_ev": {"mean": 4.48, "standard_deviation": 0.19, "sites": 6}, "above_valence_edge_by_site_in_hse06_ev": [1.32, 1.46, 1.03, 1.33, 1.24, 1.14], "above_valence_edge_where_all_carriers_are_on_or_beside_the_defect_in_hse06_ev": {"mean": 1.27, "standard_deviation": 0.22, "sites": 3}, "above_valence_edge_in_r2scan_ev": {"mean": 0.53, "standard_deviation": 0.15, "sites": 6}, "notes_on_hse06": ["At 3 of the 6 sites the spin changes on the atoms beside the Al, and hardly on the Al itself.", "At 3 of the 6 sites a carrier lies mainly on the film's atoms beyond the defect's first neighbours at charge 0, in a trap that the film has anyway or that the defect made."]}], "vertical_levels": [{"from_charge": "0", "to_charge": "−1", "above_valence_edge_in_hse06_ev": {"mean": 3.26, "standard_deviation": 0.13, "sites": 3}, "below_conduction_edge_in_hse06_ev": {"mean": 2.6, "standard_deviation": 0.07, "sites": 3}, "above_valence_edge_by_site_in_hse06_ev": [3.42, 3.2, 3.17, null, null, null], "notes_on_hse06": ["At 3 of the 6 sites there is no value, as a carrier lay away from the defect, the orbital nearest the gap wasn't the defect's, the changed state wasn't found on it, or a calculation failed. The mean leaves such sites out."]}], "states_in_hse06": [{"charge": "0", "sites_by_where_its_carriers_lie": {"on or beside the defect": 3, "some trapped elsewhere in the film": 3}, "sites_where_it_is_the_lowest_of_the_charges_tried_somewhere_in_the_gap": 6, "sites_by_unpaired_electrons": {"1": 6}, "sites_by_element_with_most_spin": {"O": 6}, "the_guests_spin_and_bonds_are_of": "the 3 of these sites with no carrier elsewhere", "spin_on_the_added_Al_where_the_state_has_unpaired_electrons": {"mean": -0.01, "standard_deviation": 0.0, "sites": 3}, "bonds_of_the_added_Al": {"O": {"mean_number": 5.3, "mean_length_angstrom": 1.88}}, "formation_energy_in_r2scan_ev": {"mean": 4.07, "standard_deviation": 0.81, "sites": 6}}, {"charge": "−1", "sites_where_it_is_the_lowest_of_the_charges_tried_somewhere_in_the_gap": 6, "sites_by_unpaired_electrons": {"0": 6}, "bonds_of_the_added_Al": {"O": {"mean_number": 5.0, "mean_length_angstrom": 1.89}}, "formation_energy_in_r2scan_ev": {"mean": 4.6, "standard_deviation": 0.92, "sites": 6}}], "film": {"cells": 6, "atoms_in_a_cell": {"Al": 28, "Hf": 14, "O": 70}, "atoms_of_all_its_cells_by_number_of_bonds_in_r2scan": {"Al": {"4": 67, "5": 84, "6": 17}, "Hf": {"5": 4, "6": 35, "7": 39, "8": 6}, "O": {"2": 12, "3": 315, "4": 93}}, "density_in_r2scan_rvv10_g_per_cm3": 5.79, "static_dielectric_constant_in_r2scan": 13.41, "electronic_dielectric_constant_in_r2scan": 3.41, "gap_in_hse06_ev": 5.73, "gap_in_r2scan_ev": 4.59, "cells_found_to_trap_one_hole_stably_with_nothing_added_in_hse06": "6 of 6", "level_of_that_hole_above_valence_edge_in_hse06_ev": {"mean": 0.83, "standard_deviation": 0.22, "sites": 6}, "cells_found_to_trap_one_electron_stably_with_nothing_added_in_hse06": "6 of 6", "level_of_that_electron_above_valence_edge_in_hse06_ev": {"mean": 5.22, "standard_deviation": 0.3, "sites": 6}}, "run_times": ["a batch of r²SCAN relaxations in our DFT code, 52 runs (112 atoms): 14 to 998 s each on 16 vCPUs (AMD EPYC).", "a batch of r²SCAN single points in our DFT code, 6 runs (112 atoms): 10 to 14 s each on 16 vCPUs (AMD EPYC).", "a batch of HSE06 relaxations in our DFT code, 25 runs (112 atoms): 90 to 1,905 s each on 16 vCPUs (AMD EPYC).", "a batch of HSE06 single points in our DFT code, 9 runs (112 atoms): 27 to 121 s each on 16 vCPUs (AMD EPYC)."]}